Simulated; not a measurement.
{"formula": "Tl2AcPu3O12", "space_group": "C2/m", "property": "relaxed structure and formation energy", "method": {"name": "r²SCAN+U (U = 1 eV on Pu)", "program": "dft", "known_error": "On 18 oxides and halides of Np and Pu in our tests, each left out of the fit of its elements' energies, it missed measured formation enthalpies by 0.04 eV per atom on average, but, partly against estimated enthalpies, it put some halides 0.05 to 0.27 too low."}, "notes": ["A learned potential took the relaxation's first steps, and DFT finished it. No distortion of lower symmetry was looked for, except any that an order of spins or orbitals brings, so the crystal may be unstable against one.", "The values with spin–orbit coupling rest on a further run, with no atom moved and the spins started along c. All the others leave it out.", "The hull is built from a list of measured and predicted phases of these elements, in the same method. Most of those were relaxed by a learned potential and then loosely by DFT, which in a few left the potential's cell as it was.", "The energies of the metals with a U, and of O₂, F₂ and Cl₂, each have a shift that is fitted to measured formation enthalpies.", "The density takes Pu's mass number as 244.", "A label such as Pu1 counts that element's sites, in the structure's order.", "The formation energy is relative to hcp Tl, fcc Ac, Pu's fitted energy and O₂'s fitted energy.", "Our list of phases has no other structure of this formula, so none was compared.", "The moments on plutonium are the spins alone, without the orbital moment, which opposes the spin and is usually as large or larger. The real moments on plutonium, and their order, may be quite different, or they may vanish.", "Actinium and plutonium have no stable isotopes, so this crystal is radioactive.", "The formation energy isn't corrected for spin–orbit coupling.", "In our tests on NpO₂ and PuO₂, the gap in r²SCAN+U was 0.9 to 1.4 eV too narrow (against the measured gaps in McCleskey et al., J. Appl. Phys. 113, 013515, 2013).", "With spin–orbit coupling a gap in r²SCAN+U is usually too narrow, so it needn't be nearer the real one than the gap without.", "r²SCAN+U can choose the wrong magnetic order, or give one to a crystal that really has none.", "With a U, an order of the f orbitals can distort a crystal far more than it really does."], "caution": "Some of these results are doubtful; see the notes after them.", "structure": {"cell": {"a": 11.952, "b": 8.101, "c": 7.114, "beta": 115.81}, "sites": [["Tl", "4i", 0.3826, 0, 0.5961], ["Ac", "2a", 0, 0, 0], ["Pu", "2c", 0, 0, 0.5], ["Pu", "4e", 0.25, 0.25, 0], ["O", "4i", 0.1393, 0, 0.4473], ["O", "4i", 0.2422, 0, 0.1015], ["O", "8j", 0.0701, 0.1734, 0.7381], ["O", "8j", 0.1512, 0.2938, 0.1309]], "relaxed_in": "r²SCAN+U (U = 1 eV on Pu)", "before_relaxation": {"source": "a calculated one from the Alexandria database", "space_group": "R-3m", "cell": {"a": 8.17, "c": 16.503}, "sites": [["Tl", "6c", 0, 0, 0.3862], ["Ac", "3a", 0, 0, 0], ["Pu", "9d", 0.5, 0, 0.5], ["O", "18h", 0.1152, 0.8848, 0.1367], ["O", "18h", 0.1428, 0.8572, 0.7211]]}}, "values": {"formation_energy_eV_per_atom": -2.435, "energy_above_hull_meV_per_atom": 158, "band_gap_eV": 1.42, "gap_is_direct": false, "least_direct_gap_eV": 1.5, "density_g_per_cm3": 8.35, "volume_Å3_per_atom": 17.22, "magnetic_order": "ferrimagnetic", "kind_of_order_is_decided_in_this_method": false, "net_moment_μB_per_formula_unit": 1.0, "band_gap_with_spin_orbit_eV": 1.22, "dimensions_of_bonding": 3, "is_polar": false, "nearest_neighbours_Å": {"Pu–O": 1.83, "Tl–O": 2.63, "Ac–O": 2.66}, "neighbours": {"Tl": "3 O (1 at 2.63 and 2 at 2.72 Å) [distorted TlO₃ trigonal pyramid; 1 more O at 3.17 Å]", "Ac": "12 O at 2.66 to 2.89 Å [distorted AcO₁₂ icosahedron]", "Pu1": "6 O (2 at 1.86 and 4 at 2.08 Å) [PuO₆ octahedron, uneven bonds, angles 85 to 95°]", "Pu2": "6 O (2 at 1.83, 2 at 2.17 and 2 at 2.23 Å, the nearest two 180° apart) [PuO₆ octahedron, uneven bonds, angles 82 to 98°]", "O1 and O4": "1 Pu at 1.83 to 1.86 Å, 1 Tl at 2.63 to 2.72 Å and 1 Ac at 2.88 to 2.89 Å", "O2 and O3": "2 Pu at 2.08 to 2.23 Å (138 to 140° apart) and 1 Ac at 2.66 to 2.74 Å"}, "shortest_distances_of_other_pairs_Å": {"Ac–Pu": 3.56, "Tl–Tl": 3.62}, "lowest_mixture_of_other_formulas": [{"formula": "PuO2", "space_group": "Fm-3m", "share_of_atoms": 0.333, "formation_energy_eV_per_atom": -3.613, "structure_is_from": "the Materials Project"}, {"formula": "AcPuO4", "space_group": "C2/c", "share_of_atoms": 0.333, "formation_energy_eV_per_atom": -3.441, "structure_is_from": "our own calculations"}, {"formula": "Tl2O3", "space_group": "Ia-3", "share_of_atoms": 0.278, "formation_energy_eV_per_atom": -0.872, "structure_is_from": "the Materials Project"}, {"formula": "O2", "share_of_atoms": 0.056}], "energy_above_that_mixture_meV_per_atom": 158}, "notes_on_the_results": {"notes": ["The crystal's relaxation began in space group R-3m with 18 atoms in the primitive cell, and didn't keep that symmetry.", "Through its 3 O, Tl shares corners with 3 Ac and 3 Pu. Through its 12 O, Ac shares faces with 6 Pu, and corners with 6 Tl. Through its 6 O, each Pu shares faces with 2 Ac, and corners with 2 Tl and 4 Pu (Pu–O–Pu 138 to 140°).", "The magnetic order is undecided, since the lowest states are too close to rank with confidence.", "The gap depends on the order: in r²SCAN+U and on the same k-points, another state, with opposed spins and no net moment, has a gap that is 0.05 eV wider.", "Occupations of the f shells' natural orbitals, out of 1 for each spin, with U = 1 eV on Pu: Pu1, majority 0.99, 0.61, 0.47, 0.44, 0.26, 0.22, 0.17 and minority 0.52, 0.31, 0.29, 0.22, 0.19, 0.17, 0.01; Pu2, majority 0.99, 0.98, 0.63, 0.34, 0.30, 0.20, 0.13 and minority 0.51, 0.24, 0.22, 0.16, 0.11, 0.06, 0.01. These 5f orbitals are found without spin–orbit coupling, which would mix them, so the real states are combinations of them.", "The electrons with a U may settle in several states, and this is the lowest that a search found in this cell. The orbitals with a U have less symmetry than the starting structure, and the atoms were free to follow.", "The band gap runs from the top of the valence bands at the zone-boundary point k = (0.5, 0.5, 0) in the minority spin to the bottom of the conduction bands at the zone-boundary point k = (1, 0, −0.5) in the other. The least direct gap within one spin lies at Γ. Here k is in the reciprocal axes of the conventional cell."]}, "run_times": {"relaxation_and_ground_state": ["The learned potential PET-OMat, first guess at the structure, which DFT may not use (18 atoms): 7 s on 4 vCPUs (AMD EPYC).", "r²SCAN+U single point, 4 runs (18 atoms): from 24 s (50 k-points, spin-polarised) to 1.7 min (36 k-points, spin-polarised) on 4 vCPUs, summing to 4.0 min.", "r²SCAN+U single point, 21 runs (spin-polarised): from 16 s (18 atoms, 3×3×3 k-mesh, light settings) to 8.6 min (18 atoms, 50 k-points) on 16 vCPUs, summing to 47 min.", "r²SCAN+U search for the lowest filling of the orbitals, 3 runs (18 atoms, spin-polarised, light settings): from 70 s (8 k-points) to 7.5 min (9 k-points) on 4 vCPUs, summing to 10 min.", "r²SCAN+U single point, with its SCF unconverged, 3 runs (18 atoms, 50 k-points, spin-polarised): 4.8 to 9.1 min each on 4 vCPUs, summing to 20 min.", "r²SCAN+U relaxation, 6 runs (spin-polarised): from 1.8 min (18 atoms, 60 k-points, 7 steps) to 21 min (18 atoms, 4×4×4 k-mesh, 17 steps) on 16 vCPUs, summing to 68 min.", "r²SCAN+U single point with band energies, 3 runs (18 atoms, spin-polarised): from 33 s (3×3×3 k-mesh, bands at 18 k-points) to 2.9 min (144 k-points, bands at 73 k-points) on 16 vCPUs (Intel Xeon), summing to 5.8 min.", "r²SCAN+U+SOC single point with band energies, 2 runs (18 atoms, 3×3×3 k-mesh): 8.5 min (bands at 18 k-points) and 27 min (with a search for the band edges over many further k-points) on 16 vCPUs (Intel Xeon).", "Together these used 44 vCPU-hours."]}}